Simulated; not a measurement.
{"material": "amorphous Al₆₂Ti₃₈ oxide", "nominal_atomic_percent": {"Al": 23.05, "O": 62.83, "Ti": 14.13}, "how_its_cells_were_made": "The learned potential PET-MAD-S 1.6 cooled 6 melts of about 100 atoms (starting temperature 3000 to 3400 K) at 65 to 74 K/ps, with its pressure corrected to DFT's, to 45% of their starting temperature, and then to 300 K in a few ps. VASP, in r²SCAN+rVV10 without spin, then relaxed each glass's atoms and volume at 0 K. Springs kept the hot anions from pairing. So fast a quench leaves more disorder than a real glass has, and the composition may really crystallise or unmix.", "cell": "Number 3 of 6. One cell's values scatter about the glass's.", "atoms_in_the_cell": {"Al": 22, "O": 61, "Ti": 14}, "structure": {"method": "A learned potential's quench, last relaxed in r²SCAN+rVV10 by our DFT code.", "cubic_cell_side_angstrom": 10.128, "positions_angstrom": {"Al": [[1.62, 8.39, 4.62], [3.68, 1.9, 4.1], [2.38, 7.8, 0.26], [4.87, 9.67, 5.65], [5.08, 2.04, 8.92], [4.11, 3.33, 1.38], [1.4, 3.68, 2.59], [6.19, 4.18, 3.28], [7.79, 0.52, 9.23], [9.19, 6.44, 3.59], [9.24, 5.08, 0.82], [2.14, 5.04, 10.05], [3.47, 0.16, 10.06], [5.94, 1.17, 1.83], [9.11, 7.86, 0.73], [9.71, 9.12, 7.85], [7.68, 3.61, 8.65], [1.79, 5.81, 5.15], [3.46, 6.07, 2.7], [6.3, 6.47, 1.46], [0.85, 1.47, 9.16], [7.8, 9.23, 3.2]], "O": [[7.46, 0.93, 0.87], [6.96, 2.64, 2.53], [1.39, 2.4, 7.77], [3.24, 4.77, 5.77], [3.94, 0.1, 4.25], [4.66, 3.17, 7.41], [1.21, 9.97, 5.55], [7.88, 7.63, 4.06], [3.34, 9.15, 1.45], [5.0, 7.13, 2.42], [3.06, 4.54, 8.65], [6.39, 9.39, 8.84], [3.54, 1.15, 8.5], [9.86, 3.81, 2.02], [3.02, 1.98, 5.86], [8.81, 6.46, 9.53], [2.27, 7.35, 6.03], [0.77, 8.4, 0.59], [4.61, 4.63, 2.48], [7.21, 5.34, 2.41], [1.89, 2.27, 3.6], [9.53, 6.48, 1.86], [3.0, 7.62, 3.64], [7.55, 2.99, 6.01], [1.81, 6.75, 8.83], [8.05, 3.86, 0.22], [9.9, 7.49, 7.3], [8.57, 0.21, 4.41], [0.47, 4.83, 9.79], [4.35, 1.94, 2.42], [1.27, 9.59, 3.24], [5.0, 3.54, 10.0], [9.35, 1.6, 9.75], [2.81, 6.28, 1.02], [5.74, 6.26, 9.9], [8.6, 0.3, 7.35], [8.74, 8.99, 9.35], [6.13, 9.75, 2.79], [9.07, 9.15, 2.0], [2.41, 3.67, 1.11], [7.28, 7.8, 0.88], [5.0, 0.98, 0.29], [7.16, 7.34, 7.12], [1.81, 0.88, 0.42], [9.88, 1.36, 2.43], [5.39, 8.13, 5.03], [6.2, 0.59, 5.96], [6.18, 5.23, 4.97], [3.6, 9.39, 6.8], [6.87, 2.01, 8.58], [1.03, 10.05, 8.2], [6.5, 4.67, 7.83], [0.88, 4.87, 6.44], [9.85, 2.23, 5.4], [4.49, 6.55, 7.61], [8.93, 5.03, 4.65], [0.51, 7.02, 4.4], [2.06, 5.09, 3.46], [9.0, 4.36, 7.74], [5.16, 2.97, 4.56], [3.35, 8.69, 9.23]], "Ti": [[0.0, 5.97, 8.22], [0.64, 9.97, 1.63], [6.71, 7.0, 5.45], [5.84, 3.72, 6.05], [2.75, 3.61, 7.0], [8.54, 2.38, 1.4], [7.89, 1.09, 5.88], [7.0, 7.79, 9.04], [4.33, 8.8, 2.93], [3.11, 7.65, 7.63], [9.4, 3.95, 5.95], [0.48, 1.06, 4.21], [4.97, 5.08, 8.72], [2.36, 0.69, 7.01]]}}, "density": {"method": "The volume that VASP's r²SCAN+rVV10 gave after the learned potential's quench.", "known_error": "It was 4% from the measured density (root mean square) in 45 oxide glasses and dense films.", "g_per_cm3": 3.58}, "thermal_conductivity": {"method": "Calculated by the harmonic theory of Allen and Feldman, in r²SCAN+rVV10 without spin, by our plane-wave PAW DFT code. That relaxed the cell's atoms again at its volume, to 0.003 eV/Å, and found its force constants by perturbation theory, at 500 eV and Γ. They were interpolated to 4×4×4 wavevectors, with the long-ranged forces of the Born charges. A mode's diffusivity sums its couplings to the others by the heat flux, and we gave that sum's delta function a Gaussian's standard deviation of 1.4 meV, which is four spacings of the lower half of the modes. The modes have Bose–Einstein statistics, and the structure is frozen at every temperature. Anharmonicity, the long free paths of sound waves, any electrons' heat and a film's interfaces are left out.", "known_error": "It usually reads low, and it failed its check on films. For about 55 bulk oxide glasses at room temperature, it gave a median 0.8 of the measured value, and 0.65 to 1.1 for eight in ten. About a quarter of those were measured as diffusivities, which we multiplied by our own heat capacities. For 19 oxide and nitride films the median was 0.8 too, but that range was 0.5 to 1.6, and it predicted the changes between one laboratory's films no better than assuming none. In–Zn and In–Ga–Zn oxides read 0.45 to 0.75, and no oxide of Hf or Zr could be checked. Other temperatures are nearly unchecked, and the cold values can be much lower still, as Si₃N₄'s was at 100 K.", "at_300_k_w_per_m_k": 1.44, "along_x_y_and_z_at_300_k_w_per_m_k": [1.3, 1.53, 1.47], "by_temperature_w_per_m_k": {"100 K": 0.56, "150 K": 0.884, "200 K": 1.13, "250 K": 1.31, "300 K": 1.44, "400 K": 1.6, "500 K": 1.7, "600 K": 1.75}}, "dielectric_response": {"method": "Perturbation theory in r²SCAN+rVV10 by our DFT code, on a shifted 2×2×2 mesh, with the ions' part from the harmonic modes at Γ. One soft mode can dominate that part in a cell.", "known_error": "These weren't themselves checked against measurements. In 356 oxide cells both constants were a median 2% above those of a method in VASP, whose static constant erred by about 25% against measured oxides. That one was 1.6 to 1.8 times too high for five of nine films with much La or Zr, and only 0.4 to 0.6 of the four highest measured constants, those of Nb₂O₅, SrTa₂O₆, LaLuO₃ and a bismuth borate.", "electronic_dielectric_constant": 3.93, "static_dielectric_constant": 14.4, "mean_born_charges_e": {"Al": 3.1, "O": -2.16, "Ti": 4.52}}, "run_times": ["r²SCAN+rVV10 relaxation, perturbation theory with a field and Allen–Feldman sums in our DFT code (97 atoms): 424 s on 16 vCPUs (AMD EPYC)."]}